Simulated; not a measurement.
{"formula": "GdSI", "space_group": "Pmmn", "property": "Mössbauer parameters", "of": {"nucleus": "155Gd"}, "method": {"name": "r²SCAN+rVV10", "program": "dft", "known_error": "In our tests its isomer shifts missed 17 measured ones by 0.02 mm/s on average, of a range of 0.7."}, "notes": ["The parameters are for atoms at rest. Velocities are for the γ ray of 86.5 keV. The coupling is eQVzz, for the ground level's tabulated quadrupole moment Q of +1270 mb (Stone, IAEA, INDC(NDS)-0833, 2021).", "The isomer shift is against a source in SmPd₃, from the density at the nucleus by a straight line that is fitted to the measured shifts of 17 sites. Thirteen of those sites are in closely related silicides, and none is in an oxide. In our tests on three metals, Vzz was 0.4 to 1.6 times the measured one.", "Spin–orbit coupling is left out, which can move the gradients at and beside Gd and I. In our tests it moved some heavy elements' by next to nothing, and Bi's in Bi₂Se₃ by over half.", "The gradients are those of the magnetic state, whose order, uneven filling of the orbitals or slight distortion can give a site a gradient or an asymmetry that the structure's symmetry forbids.", "The remaining notes are on the crystal's structure and ground state.", "The gap in r²SCAN+rVV10 is typically 20 to 30% too narrow, by our tests.", "With spin–orbit coupling a gap in r²SCAN+rVV10 is usually too narrow, so it needn't be nearer the real one than the gap without.", "r²SCAN+rVV10 can choose the wrong magnetic order, or give one to a crystal that really has none."], "values": {"sites": {"Gd": {"isomer_shift_mm_per_s": 0.52, "quadrupole_coupling_mm_per_s": 1.38, "Vzz_1e21_V_per_m2": 3.13, "asymmetry": 0.11, "Vzz_axis": "along c"}}}, "structure": {"origin_choice": 2, "cell": {"a": 4.232, "b": 5.376, "c": 9.202}, "sites": [["Gd", "2a", 0.25, 0.25, 0.1248], ["S", "2b", 0.25, 0.75, 0.0688], ["I", "2b", 0.25, 0.75, 0.6346]], "relaxed_in": "r²SCAN+rVV10", "starting_structure": "a calculated one from the Materials Project"}, "ground_state": {"method": "r²SCAN+rVV10", "program": "dft", "energy_above_hull_meV_per_atom": 14, "magnetic_order": "antiferromagnetic"}, "notes_on_the_results": {"notes": ["No hyperfine field is given, since in our tests at Eu and Gd its contact part was 3 to 8 times the whole measured field.", "The remaining notes are on the crystal's structure and ground state.", "The crystal lies 14 meV per atom above another structure of this formula, one built by analogy with a form of SmSI, in space group R-3m."]}, "run_times": {"this_property": ["r²SCAN+rVV10 single point with electric field gradients (12 atoms, 108 k-points, spin-polarised): 66 s on 16 vCPUs (AMD EPYC)."]}}